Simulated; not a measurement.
{"material": "amorphous HfSiO₄", "defect": "Mo in place of Hf", "method": "These results are calculated by density functional theory, in the hybrid HSE06 unless a key names another functional. The film is modelled by 6 periodic cells, with no surface, which were chosen from 8 for a low energy, a wide gap and few dangling bonds. First the learned potential PET-MAD-S 1.6 quenched them from the melt at about 70 K/ps, with springs to keep hot anions from pairing. r²SCAN then aged each by keeping whichever of over 100 local disturbances lowered it, and r²SCAN+rVV10 relaxed it to zero stress. Plain r²SCAN then relaxed its atoms once more. Each site is a random Hf atom of a cell. The film only relaxes about the defect, and isn't melted or annealed with it, so an impurity that was there during growth may be bonded otherwise. Our plane-wave PAW DFT code relaxed each charge at fixed volume and spin, first in r²SCAN (500 eV) from distorted starts and from the neighbouring charges' structures, and then in HSE06 (450 eV) from the best of those, at Γ. Spin–orbit coupling and zero-point motion are left out. Charged cells have Kumagai and Oba's correction, and vertical levels that of Gake et al., both in our own code, with the film's dielectric constants from perturbation theory in r²SCAN, at Γ in one to three of its cells.", "known_error": "In our tests, mostly on vacancies, H and main-group guests in oxides and nitrides, a site's thermodynamic level in HSE06 moved by 0.05 eV in VASP at the same structures (root mean square), by 0.2 in a cell four times as large, and by 0.2 with 60% more starts, which moved a mean of six sites by 0.1. Most hardly moved, and a few by 1 eV or more. Those starts moved HSE06's vertical levels by 0.4 eV, and formation energies in both HSE06 and r²SCAN by 0.2, apart from two sites in Si₃N₄. Where we compared them, HSE06's gaps of such cells lay from about 1.5 eV under measured ones (SiO₂ and AlN) to about 1 over (Nb₂O₅), so whether a level near an edge is in a real film's gap isn't settled.", "check_against_measurements": "In HSE06, eleven vertical levels in amorphous oxides were 0.9 eV from measured absorption, photoemission and detrapping energies (root mean square), which misses our bar of 0.6, though an absorption also has the attraction that these leave out. The error in a change was 1.2 eV, against 2.1 for predicting none. HSE06's thermodynamic levels in two silicate glasses failed against redox potentials in melts: under 80% of pairs were in order, and changes were worse than predicting none. A melt compensates each charge and these cells don't, and the errors follow the defect's charge, by about 1 eV for each unit.", "definitions": "A level is the Fermi level at which two relaxed charges are equal in energy, whatever barrier lies between them. A vertical level keeps the atoms of its first charge, and has no attraction between electron and hole. Each method's edges are its own highest filled and lowest empty levels of the same cell with nothing added. They can be tail states, and they and the film's own traps can lie on the miscoordinated atoms that a fast quench leaves. U is the level at which a charge gains an electron less that at which it loses one. It is given only at sites where every carrier is on or beside the defect, and the spin on the Mo changes in both steps with no bond between anions made or broken, so its mean needn't be the difference of the mean levels. A carrier counts as spread if under about half of it lies in a sphere of 15 atoms' volume. So small a cell can't hold a shallow, hydrogen-like state. A state with no unpaired electron is spin-restricted. Each method has its own state of each charge, which is the lowest that it found, except that one with a spread carrier has to be 0.7 eV lower to count, and one with a carrier trapped elsewhere 0.5 eV. Charges that weren't tried can be lower, as the film itself can trap further carriers. A bond is any contact within 0.45 Å of the covalent radii's sum that no third atom bridges at over 80°. Formation energies have the Fermi level at the method's own valence edge, and exchange atoms with bcc Mo and hcp Hf. They leave out what the glass itself gained, where undoing the defect shows a gain. If the Mo held all the change, its formal valence would be the charge plus 4. An atom's spin or share is that in its Voronoi cell.", "charges_tried": ["+2", "+1", "0", "−1"], "site": "3 of 6", "place_angstrom": [6.88, 6.23, 3.73], "bonds_of_the_Hf_that_was_there_in_r2scan": "O at 1.97, O at 2.02, O at 2.02, O at 2.17, O at 2.19, O at 2.31, O at 2.38 Å", "the_host_cells_atoms_by_number_of_bonds_in_r2scan": {"Hf": {"5": 3, "6": 9, "7": 6}, "O": {"2": 35, "3": 35, "4": 2}, "Si": {"4": 18}}, "structure_before_relaxing_made_from_the_r2scan_host": {"lattice_angstrom": [[11.518, -0.113, 0.34], [-0.113, 11.461, 0.199], [0.34, 0.199, 11.289]], "positions_angstrom": {"Hf1": [7.66, 9.2, 2.18], "Hf2": [9.66, 10.24, 7.6], "Hf3": [7.88, 3.55, 4.8], "Hf4": [10.28, 5.76, 9.98], "Hf5": [1.87, 8.16, 2.47], "Hf6": [10.61, 1.58, 5.61], "Hf7": [9.3, 8.92, 10.45], "Hf8": [7.27, 6.75, 11.38], "Hf9": [7.3, 0.22, 5.04], "Hf10": [2.53, 3.62, 5.85], "Hf11": [1.2, 1.51, 1.29], "Hf12": [2.42, 6.29, 8.42], "Hf13": [11.29, 7.45, 7.28], "Hf14": [5.84, 5.38, 6.86], "Hf15": [1.48, 0.86, 7.5], "Hf16": [9.59, 0.59, 2.69], "Hf17": [4.98, 1.98, 6.75], "O18": [6.54, 9.59, 6.0], "O19": [5.34, 0.03, 6.17], "O20": [5.98, 5.49, 8.83], "O21": [7.21, 1.67, 10.68], "O22": [5.86, 9.75, 2.57], "O23": [10.62, 7.07, 11.47], "O24": [10.53, 7.1, 2.91], "O25": [0.44, 6.56, 8.76], "O26": [6.72, 6.99, 5.91], "O27": [11.37, 9.42, 6.47], "O28": [9.76, 3.47, 5.84], "O29": [6.53, 2.09, 5.36], "O30": [7.47, 4.14, 2.76], "O31": [2.27, 10.68, 8.38], "O32": [4.5, 3.94, 6.6], "O33": [4.78, 9.69, 8.24], "O34": [9.92, 5.5, 7.9], "O35": [4.1, 11.14, 3.84], "O36": [10.92, 6.75, 5.5], "O37": [9.6, 9.0, 1.24], "O38": [0.94, 3.48, 1.36], "O39": [8.79, 10.44, 9.35], "O40": [4.07, 6.64, 6.83], "O41": [8.59, 7.06, 9.86], "O42": [3.47, 5.2, 9.66], "O43": [3.64, 10.18, 10.57], "O44": [4.86, 0.98, 9.79], "O45": [3.94, 9.11, 5.83], "O46": [4.98, 6.28, 3.23], "O47": [0.95, 9.36, 3.75], "O48": [2.9, 8.11, 9.14], "O49": [2.88, 7.24, 4.4], "O50": [5.47, 6.03, 11.29], "O51": [6.28, 4.71, 4.91], "O52": [9.72, 2.86, 8.24], "O53": [4.51, 0.02, 1.01], "O54": [0.67, 8.42, 0.95], "O55": [7.76, 8.18, 4.07], "O56": [0.88, 2.35, 5.79], "O57": [3.36, 9.27, 2.07], "O58": [7.47, 6.99, 1.95], "O59": [11.11, 0.34, 1.5], "O60": [1.78, 7.71, 6.72], "O61": [3.01, 4.6, 4.2], "O62": [3.63, 1.87, 4.95], "O63": [3.06, 2.02, 7.4], "O64": [8.87, 5.54, 4.36], "O65": [5.37, 3.51, 10.48], "O66": [1.83, 4.95, 7.04], "O67": [8.08, 4.77, 0.2], "O68": [8.18, 10.69, 3.71], "O69": [2.5, 6.3, 2.16], "O70": [0.56, 1.94, 8.87], "O71": [9.82, 1.42, 10.4], "O72": [8.67, 0.18, 6.36], "O73": [10.49, 8.63, 8.75], "O74": [10.81, 3.91, 10.33], "O75": [2.63, 1.03, 11.13], "O76": [8.84, 8.62, 6.59], "O77": [10.95, 2.26, 3.45], "O78": [10.83, 11.32, 4.65], "O79": [7.52, 8.84, 11.43], "O80": [8.19, 11.25, 1.25], "O81": [11.07, 0.33, 7.19], "O82": [8.67, 1.66, 4.22], "O83": [1.79, 11.28, 5.4], "O84": [9.98, 4.26, 1.9], "O85": [8.54, 2.22, 1.32], "O86": [6.26, 2.34, 8.23], "O87": [11.47, 4.84, 3.86], "O88": [7.74, 4.32, 6.9], "O89": [2.12, 1.01, 2.9], "Si90": [3.19, 7.68, 5.93], "Si91": [7.57, 8.34, 5.68], "Si92": [10.4, 6.05, 4.17], "Si93": [11.27, 3.71, 2.73], "Si94": [9.3, 4.13, 7.3], "Si95": [10.69, 7.78, 1.45], "Si96": [8.47, 3.89, 1.51], "Si97": [5.95, 2.17, 9.79], "Si98": [3.33, 9.64, 9.08], "Si99": [4.42, 10.41, 2.42], "Si100": [5.05, 9.92, 6.68], "Si101": [5.02, 5.05, 10.07], "Si102": [3.41, 5.94, 3.43], "Si103": [0.46, 10.37, 4.87], "Si104": [4.0, 0.22, 10.91], "Si105": [8.57, 1.3, 11.39], "Si106": [2.99, 0.63, 4.18], "Si107": [10.66, 2.5, 9.55], "Mo108": [6.88, 6.23, 3.73]}}, "gap_in_hse06_ev": 6.04, "gap_in_r2scan_ev": 4.88, "levels": [{"charges": "+2/+1", "above_valence_edge_in_hse06_ev": 1.8, "below_conduction_edge_in_hse06_ev": 4.24, "above_valence_edge_in_r2scan_ev": 1.22}, {"charges": "+1/0", "above_valence_edge_in_hse06_ev": 2.81, "below_conduction_edge_in_hse06_ev": 3.23, "above_valence_edge_in_r2scan_ev": 2.22}, {"charges": "0/−1", "above_valence_edge_in_hse06_ev": 3.91, "below_conduction_edge_in_hse06_ev": 2.13, "above_valence_edge_in_r2scan_ev": 3.18}], "vertical_levels": [{"from_charge": "+2", "to_charge": "+1", "above_valence_edge_in_hse06_ev": 3.01, "below_conduction_edge_in_hse06_ev": 3.03}, {"from_charge": "+1", "to_charge": "+2", "above_valence_edge_in_hse06_ev": 0.62, "below_conduction_edge_in_hse06_ev": 5.41}, {"from_charge": "+1", "to_charge": "0", "above_valence_edge_in_hse06_ev": 4.36, "below_conduction_edge_in_hse06_ev": 1.68}, {"from_charge": "0", "to_charge": "+1", "above_valence_edge_in_hse06_ev": 1.52, "below_conduction_edge_in_hse06_ev": 4.52}, {"from_charge": "0", "to_charge": "−1", "above_valence_edge_in_hse06_ev": 5.01, "below_conduction_edge_in_hse06_ev": 1.03}, {"from_charge": "−1", "to_charge": "0", "above_valence_edge_in_hse06_ev": 2.82, "below_conduction_edge_in_hse06_ev": 3.22}], "u_by_charge_in_hse06_ev": {"+1": 1.01, "0": 1.1}, "states_in_hse06": [{"charge": "+2", "unpaired_electrons": 0, "lowest_of_the_charges_tried_at_fermi_levels": "below 1.80 eV", "formation_energy_in_r2scan_ev": 2.39, "correction_included_in_hse06_ev": 0.44, "bonds_of_the_added_Mo": "O at 1.72, O at 1.78, O at 1.80, O at 1.98, O at 2.13, O at 2.18 Å", "unpaired_electrons_tried_in_either_method": [0], "starts": {"HSE06": 1, "r²SCAN": 8}, "largest_force_ev_per_angstrom": 0.035, "relaxed_positions_of_atoms_that_moved_over_0.15_angstrom": {"Hf1": [7.65, 9.54, 2.04], "Hf3": [7.98, 3.5, 4.69], "Hf6": [10.53, 1.6, 5.94], "Hf7": [9.16, 8.7, 10.44], "Hf8": [7.23, 6.38, 11.4], "Hf11": [1.35, 1.56, 1.2], "Hf16": [9.93, 0.68, 2.88], "O20": [5.83, 5.44, 8.9], "O21": [7.33, 1.94, 10.6], "O24": [10.24, 7.19, 2.89], "O28": [9.83, 3.61, 5.73], "O30": [7.7, 3.52, 2.74], "O32": [4.58, 3.96, 6.47], "O39": [8.57, 10.16, 9.32], "O41": [8.48, 6.83, 9.86], "O42": [3.32, 5.15, 9.75], "O44": [5.08, 0.85, 9.78], "O46": [4.99, 6.55, 3.55], "O50": [5.37, 5.87, 11.37], "O51": [6.33, 4.81, 4.69], "O52": [9.86, 2.72, 7.94], "O54": [0.6, 8.28, 0.99], "O55": [7.61, 8.09, 3.99], "O58": [7.18, 6.15, 2.18], "O64": [8.7, 5.56, 4.27], "O65": [5.2, 3.4, 10.47], "O67": [8.0, 4.47, 0.2], "O68": [8.23, 10.84, 3.58], "O69": [2.65, 6.4, 2.19], "O71": [9.79, 1.2, 10.11], "O73": [10.38, 8.47, 8.75], "O74": [10.62, 3.76, 10.18], "O75": [2.79, 1.06, 11.07], "O78": [10.87, 11.41, 4.8], "O79": [7.55, 8.37, 11.76], "O80": [7.86, 11.03, 0.79], "O81": [11.08, 0.24, 7.37], "O82": [8.86, 1.62, 4.47], "O84": [10.04, 4.19, 1.67], "O85": [8.81, 1.92, 1.19], "O87": [11.38, 4.98, 3.67], "Si92": [10.26, 6.1, 4.1], "Si96": [8.58, 3.57, 1.42], "Si101": [4.85, 4.95, 10.14], "Si102": [3.36, 6.02, 3.55], "Si105": [8.6, 1.19, 11.19], "Si107": [10.67, 2.36, 9.4], "Mo108": [6.75, 6.31, 3.84]}}, {"charge": "+1", "unpaired_electrons": 1, "carriers": "on or beside the defect", "lowest_of_the_charges_tried_at_fermi_levels": "above 1.80 eV and below 2.81 eV", "formation_energy_in_r2scan_ev": 3.61, "correction_included_in_hse06_ev": 0.06, "bonds_of_the_added_Mo": "O at 1.78, O at 1.83, O at 1.89, O at 2.09, O at 2.13, O at 2.18 Å", "atoms_with_most_spin": [{"atom": "Mo108", "spin": 0.77}, {"atom": "O46", "spin": 0.1, "from_the_added_atom_angstrom": 1.9, "bonds": "Si at 1.64, Mo at 1.89 Å"}], "unpaired_electrons_tried_in_either_method": [1], "starts": {"HSE06": 1, "r²SCAN": 10}, "largest_force_ev_per_angstrom": 0.05, "relaxed_positions_of_atoms_that_moved_over_0.15_angstrom": {"Hf1": [7.69, 9.4, 2.18], "Hf6": [10.54, 1.58, 5.79], "Hf8": [7.25, 6.56, 11.42], "O30": [7.59, 3.72, 2.72], "O39": [8.7, 10.29, 9.38], "O46": [4.98, 6.49, 3.43], "O51": [6.3, 4.82, 4.76], "O52": [9.82, 2.76, 8.0], "O58": [7.33, 6.49, 2.11], "O67": [8.04, 4.62, 0.18], "O71": [9.78, 1.29, 10.19], "O74": [10.67, 3.82, 10.21], "O79": [7.55, 8.6, 11.64], "O82": [8.77, 1.64, 4.35], "O85": [8.78, 2.11, 1.2], "Si96": [8.54, 3.75, 1.44], "Si107": [10.66, 2.42, 9.42]}}, {"charge": "0", "unpaired_electrons": 2, "carriers": "on or beside the defect", "lowest_of_the_charges_tried_at_fermi_levels": "above 2.81 eV and below 3.91 eV", "formation_energy_in_r2scan_ev": 5.83, "bonds_of_the_added_Mo": "O at 1.91, O at 1.93, O at 1.95, O at 2.10, O at 2.12, O at 2.19 Å", "atoms_with_most_spin": [{"atom": "Mo108", "spin": 1.58}], "other_minima": [{"uncorrected_energy_over_this_in_hse06_ev": 0.18, "unpaired_electrons": 2}], "unpaired_electrons_tried_in_either_method": [0, 2], "starts": {"HSE06": 2, "r²SCAN": 12}, "largest_force_ev_per_angstrom": 0.029, "relaxed_positions_of_atoms_that_moved_over_0.15_angstrom": {"Hf14": [5.92, 5.45, 6.98], "O26": [6.87, 7.14, 6.6], "O30": [7.35, 4.01, 2.83], "O46": [5.08, 6.04, 3.02], "O49": [3.14, 7.25, 4.34], "O51": [6.4, 4.96, 5.0], "O55": [7.41, 7.99, 4.14], "O67": [7.89, 4.69, 0.3], "O73": [10.39, 8.49, 8.66], "O76": [8.92, 8.8, 6.31], "Si96": [8.35, 3.81, 1.55], "Mo108": [6.93, 6.05, 3.5]}}, {"charge": "−1", "unpaired_electrons": 3, "carriers": "on or beside the defect", "lowest_of_the_charges_tried_at_fermi_levels": "above 3.91 eV", "formation_energy_in_r2scan_ev": 9.01, "correction_included_in_hse06_ev": 0.27, "bonds_of_the_added_Mo": "O at 2.01, O at 2.01, O at 2.02, O at 2.16, O at 2.16, O at 2.21 Å", "atoms_with_most_spin": [{"atom": "Mo108", "spin": 2.33}, {"atom": "O46", "spin": 0.13, "from_the_added_atom_angstrom": 2.0, "bonds": "Si at 1.58, Mo at 2.01 Å"}, {"atom": "O51", "spin": 0.11, "from_the_added_atom_angstrom": 2.0, "bonds": "Hf at 1.99, Mo at 2.01, Hf at 2.04 Å"}, {"atom": "O58", "spin": 0.1, "from_the_added_atom_angstrom": 2.0, "bonds": "Hf at 1.98, Mo at 2.02, Hf at 2.10 Å"}], "unpaired_electrons_tried_in_either_method": [1, 3], "starts": {"HSE06": 1, "r²SCAN": 14}, "largest_force_ev_per_angstrom": 0.022, "relaxed_positions_of_atoms_that_moved_over_0.15_angstrom": {"O26": [6.84, 7.15, 6.55], "O30": [7.37, 3.98, 2.8], "O46": [5.02, 6.12, 2.97], "O49": [3.07, 7.26, 4.34], "O51": [6.31, 4.86, 5.01], "O55": [7.44, 8.05, 4.13], "O58": [7.59, 7.06, 1.88], "O67": [7.95, 4.71, 0.27], "O73": [10.38, 8.51, 8.67], "O76": [8.91, 8.79, 6.33], "Mo108": [6.96, 6.03, 3.5]}}]}